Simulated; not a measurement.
{"formula": "BaLaMn2O5", "space_group": "P4/mmm", "property": "electric field gradients and quadrupole couplings", "method": {"name": "r²SCAN+U (U = 1.7 eV on Mn)", "program": "dft", "known_error": "In our tests on 74 crystals, none a known magnet or with a U, 83 quadrupole couplings lay typically 10% from the measured ones, but small ones can be far off, and in four salts with nearly degenerate d orbitals Fe's Mössbauer splittings were mostly 1.6 to 3 times too large."}, "notes": ["The gradients are for atoms at rest. Vzz is the tensor's principal value of largest size. A coupling is the size of eQVzz/h, for the isotope's tabulated quadrupole moment Q (Stone, IAEA, INDC(NDS)-0833, 2021). A site's number counts its element's sites in the structure's order.", "The gradients are those of the magnetic state, whose order, uneven filling of the orbitals or slight distortion can give a site a gradient or an asymmetry that the structure's symmetry forbids. Where it makes a site's atoms differ, the largest is given. An NQR line leaves out the hyperfine field of that order, which would split it.", "The remaining notes are on the crystal's structure and ground state.", "r²SCAN+U can choose the wrong magnetic order, or give one to a crystal that really has none."], "caution": "Some of these results are doubtful; see the notes after them.", "structure": {"cell": {"a": 4.002, "c": 7.776}, "sites": [["Ba", "1a", 0, 0, 0], ["La", "1b", 0, 0, 0.5], ["Mn", "2h", 0.5, 0.5, 0.2577], ["O", "1c", 0.5, 0.5, 0], ["O", "4i", 0, 0.5, 0.301]], "relaxed_in": "r²SCAN+U (U = 1.7 eV on Mn)", "starting_structure": "a calculated one from the Alexandria database"}, "values": {"sites": {"Ba": {"Vzz_1e21_V_per_m2": 8.08, "asymmetry": 0.0, "isotope": "137Ba", "quadrupole_coupling_size_MHz": 46.1, "highest_NQR_line_MHz": 23.1}, "La": {"Vzz_1e21_V_per_m2": -7.18, "asymmetry": 0.0, "isotope": "139La", "quadrupole_coupling_size_MHz": 35.8, "highest_NQR_line_MHz": 7.67}, "Mn": {"Vzz_1e21_V_per_m2": -0.24, "asymmetry": 0.0, "Vzz_axis": "along c (towards a neighbouring O)", "isotope": "55Mn", "quadrupole_coupling_size_MHz": 1.92, "highest_NQR_line_MHz": 0.577}, "O1": {"Vzz_1e21_V_per_m2": 3.65, "asymmetry": 0.0, "isotope": "17O", "quadrupole_coupling_size_MHz": 2.26, "highest_NQR_line_MHz": 0.678}, "O2": {"Vzz_1e21_V_per_m2": 7.27, "asymmetry": 0.36, "isotope": "17O", "quadrupole_coupling_size_MHz": 4.5, "highest_NQR_line_MHz": 1.32}}}, "ground_state": {"method": "r²SCAN+U", "program": "dft", "energy_above_hull_meV_per_atom": 0, "magnetic_order": "antiferromagnetic", "kind_of_order_is_decided_in_this_method": false}, "notes_on_the_results": {"notes": ["By Löwdin's projections, Mn's d orbitals hold 5.16 electrons, and dxy + dx²−y² − (dxz + dyz)/2 − dz² is −0.16, with z along the axis of Vzz. These counts move charge from anions to cations, so they compare only between sites with like neighbours, and to about 0.03 electron. A positive imbalance makes Vzz more positive, but uneven p orbitals, which aren't counted, often outweigh it.", "At Ba, La, O1 and O2, a coarser mesh of k-points may change the gradient by up to a quarter, or by 0.04 × 10²¹ V/m² where it is small.", "The remaining notes are on the crystal's structure and ground state.", "The electrons with a U may settle in several states, and this is the lowest that a search found in this cell.", "The crystal comes out as a metal with its U, which suits insulators: a U favours moments, and an order of charges or orbitals that would open a gap can be missed."]}, "run_times": {"this_property": ["r²SCAN+U single point with electric field gradients, 2 runs (9 atoms, spin-polarised): 35 s (1,452 k-points) and 67 s (3,150 k-points) on 16 vCPUs (AMD EPYC).", "r²SCAN+U single point (9 atoms, 720 k-points, spin-polarised): 92 s on 4 vCPUs (AMD EPYC).", "Together these used 33 vCPU-minutes."]}}